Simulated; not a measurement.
{"formula": "RbAg4Cu3F12", "space_group": "Im-3", "property": "relaxed structure and formation energy", "method": {"name": "r²SCAN+U (U = 3 eV on Cu)", "program": "dft", "known_error": "On oxides, oxysalts and halides of mono- and divalent Cu in our tests, each left out of the fit of its elements' energies, it missed measured formation enthalpies by 0.02 eV per atom on average. Its competing phases and elements may have used any of our builds. Put on one zero, their energies agreed within 0.13 meV per atom in nine of ten, but about one magnetic run in fifty ended in another state."}, "notes": ["A learned potential took the relaxation's first steps, and DFT finished it. No distortion of lower symmetry was looked for, except any that an order of spins or orbitals brings, so the crystal may be unstable against one.", "The hull is built from a list of measured and predicted phases of these elements, in the same method. Most of those were relaxed by a learned potential and then loosely by DFT, which in a few left the potential's cell as it was.", "The energies of the metals with a U, and of O₂, F₂ and Cl₂, each have a shift that is fitted to measured formation enthalpies.", "The states at the Fermi level are averaged over about 0.1 eV.", "The formation energy is relative to bcc Rb, fcc Ag, Cu's fitted energy and F₂'s fitted energy.", "Our list of phases has no other structure of this formula, so none was compared.", "r²SCAN+U can choose the wrong magnetic order, or give one to a crystal that really has none."], "caution": "Some of these results are doubtful; see the notes after them.", "structure": {"cell": {"a": 8.361}, "sites": [["Rb", "2a", 0, 0, 0], ["Ag", "8c", 0.25, 0.25, 0.25], ["Cu", "6b", 0, 0.5, 0.5], ["F", "24g", 0, 0.1573, 0.3372]], "relaxed_in": "r²SCAN+U (U = 3 eV on Cu)", "before_relaxation": {"source": "a calculated one from the Alexandria database", "space_group": "Im-3", "cell": {"a": 8.504}, "sites": [["Rb", "2a", 0, 0, 0], ["Ag", "8c", 0.25, 0.25, 0.25], ["Cu", "6b", 0, 0.5, 0.5], ["F", "24g", 0, 0.1559, 0.3367]]}}, "values": {"formation_energy_eV_per_atom": -1.687, "energy_above_hull_meV_per_atom": 40, "band_gap_eV": 0.0, "states_at_fermi_level_per_eV_per_atom": 0.29, "unenhanced_sommerfeld_coefficient_mJ_per_K2_per_mol_of_atoms": 0.7, "density_g_per_cm3": 5.32, "volume_Å3_per_atom": 14.61, "magnetic_order": "ferromagnetic", "kind_of_order_is_decided_in_this_method": true, "net_moment_μB_per_formula_unit": 4.0, "dimensions_of_bonding": 3, "is_polar": false, "nearest_neighbours_Å": {"Cu–F": 1.89, "Ag–F": 2.35, "Rb–F": 3.11}, "neighbours": {"Rb": "12 F at 3.11 Å [distorted RbF₁₂ icosahedron]", "Ag": "6 F at 2.35 Å [AgF₆ octahedron, angles 85 to 95°]", "Cu": "4 F at 1.89 Å [CuF₄ square]", "F": "1 Cu at 1.89 Å, 2 Ag at 2.35 Å and 1 Rb at 3.11 Å"}, "shortest_distances_of_other_pairs_Å": {"Rb–Ag": 3.62, "Ag–Cu": 3.62}, "lowest_mixture_of_other_formulas": [{"formula": "Ag2CuF4", "space_group": "P2_1/c", "share_of_atoms": 0.525, "formation_energy_eV_per_atom": -1.491, "structure_is_from": "our own calculations"}, {"formula": "RbCuF3", "space_group": "I4/mcm", "share_of_atoms": 0.25, "formation_energy_eV_per_atom": -2.406, "structure_is_from": "the Materials Project"}, {"formula": "AgF2", "space_group": "Pbca", "share_of_atoms": 0.15, "formation_energy_eV_per_atom": -1.342, "structure_is_from": "the Materials Project"}, {"formula": "CuF2", "space_group": "P2_1/c", "share_of_atoms": 0.075, "formation_energy_eV_per_atom": -1.878, "structure_is_from": "the Materials Project"}], "energy_above_that_mixture_meV_per_atom": 40}, "notes_on_the_results": {"notes": ["Through its 6 F, Ag shares corners with 6 Ag (Ag–F–Ag 126°) and 6 Cu. Through its 4 F, Cu shares corners with 8 Ag. That count leaves out Rb.", "Occupations of the d shells' natural orbitals, out of 1 for each spin, with U = 3 eV on Cu: Cu, majority 1.00 × 2, 0.99 × 2, 0.98 and minority 1.00, 0.99 × 2, 0.98, 0.26.", "The electrons with a U may settle in several states, and this is the lowest that a search found in this cell.", "Its Fermi level lies about 0.2 eV below a gap of about 1.6 eV, with 1 hole between them for every 20 atoms. A functional without exact exchange, or a high symmetry, can spread out a carrier that the real crystal traps.", "The crystal comes out as a metal with its U, which suits insulators: a U favours moments, and an order of charges or orbitals that would open a gap can be missed."]}, "run_times": {"relaxation_and_ground_state": ["The learned potential PET-MAD, first guess at the structure, which DFT may not use (20 atoms): 18 s on 4 vCPUs (Intel Xeon).", "r²SCAN+U single point, 8 runs (20 atoms): from 11 s (4×4×4 k-mesh, light settings) to 51 s (4×4×4 k-mesh, spin-polarised, light settings) on 4 vCPUs (Intel Xeon), summing to 3.2 min.", "r²SCAN+U single point, 12 runs (spin-polarised): from 10 s (20 atoms, 4×4×4 k-mesh, light settings) to 38 s (20 atoms, 7×7×7 k-mesh) on 16 vCPUs, summing to 3.5 min.", "r²SCAN+U search for the lowest filling of the orbitals, 2 runs (20 atoms, 2×2×2 k-mesh, spin-polarised, light settings): 28 s to 2.2 min each on 4 vCPUs (Intel Xeon).", "r²SCAN+U relaxation (20 atoms, 5×5×5 k-mesh, spin-polarised, 4 steps): 19 s on 16 vCPUs (Intel Xeon).", "r²SCAN+U single point with band energies, 2 runs (20 atoms, 7×7×7 k-mesh, spin-polarised): 6 s (bands at 2 k-points) and 13 s (bands at 59 k-points) on 16 vCPUs (AMD EPYC).", "Together these used 90 vCPU-minutes."]}}